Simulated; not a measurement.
{"formula": "HfVI6", "space_group": "P-31m", "property": "electric field gradients and quadrupole couplings", "method": {"name": "r²SCAN+U+rVV10 (U = 1 eV on V)", "program": "dft", "known_error": "In our tests on 74 crystals, none a known magnet or with a U, 83 quadrupole couplings lay typically 10% from the measured ones, but small ones can be far off, and in four salts with nearly degenerate d orbitals Fe's Mössbauer splittings were mostly 1.6 to 3 times too large."}, "notes": ["The gradients are for atoms at rest. Vzz is the tensor's principal value of largest size. A coupling is the size of eQVzz/h, for the isotope's tabulated quadrupole moment Q (Stone, IAEA, INDC(NDS)-0833, 2021).", "Spin–orbit coupling is left out, which can move the gradients at and beside Hf and I. In our tests it moved some heavy elements' by next to nothing, and Bi's in Bi₂Se₃ by over half.", "The gradients are those of the magnetic state, whose order, uneven filling of the orbitals or slight distortion can give a site a gradient or an asymmetry that the structure's symmetry forbids. Where it makes a site's atoms differ, the largest is given. An NQR line leaves out the hyperfine field of that order, which would split it.", "The remaining notes are on the crystal's structure and ground state.", "In our tests on five chlorides and bromides, the gap in r²SCAN with a U was up to 1.5 eV too narrow.", "r²SCAN+U+rVV10 can choose the wrong magnetic order, or give one to a crystal that really has none."], "values": {"sites": {"Hf": {"Vzz_1e21_V_per_m2": -3.86, "asymmetry": 0.0, "isotope": "177Hf", "quadrupole_coupling_size_MHz": 314, "highest_NQR_line_MHz": 67.3}, "V": {"Vzz_1e21_V_per_m2": -0.02, "asymmetry": 0.0, "isotope": "51V", "quadrupole_coupling_size_MHz": 0.025, "highest_NQR_line_MHz": 0.005}, "I": {"Vzz_1e21_V_per_m2": -26.7, "asymmetry": 0.47, "Vzz_axis": "at right angles to c", "isotope": "127I", "quadrupole_coupling_size_MHz": 445, "highest_NQR_line_MHz": 128}}}, "structure": {"cell": {"a": 7.179, "c": 6.748}, "sites": [["Hf", "1a", 0, 0, 0], ["V", "1b", 0, 0, 0.5], ["I", "6k", 0.3186, 0, 0.2497]], "relaxed_in": "r²SCAN+U+rVV10 (U = 1 eV on V)", "starting_structure": "a calculated one, made by putting other elements into a structure from the Materials Project or the Crystallography Open Database and relaxing it with the learned potential PET-OMat"}, "ground_state": {"method": "r²SCAN+U+rVV10", "program": "dft", "energy_above_hull_meV_per_atom": 1, "magnetic_order": "antiferromagnetic"}, "notes_on_the_results": {"notes": ["By Löwdin's projections, I's p orbital along the axis of Vzz holds 1.87 electrons, and the two across it 1.70 each on average. These counts move charge from anions to cations, so they compare only between sites with like neighbours, and to about 0.03 electron. In our tests an imbalance of under 0.2 electron followed the gradient poorly."]}, "run_times": {"this_property": ["r²SCAN+U+rVV10 single point with electric field gradients (16 atoms, 75 k-points, spin-polarised): 39 s on 16 vCPUs (Intel Xeon).", "r²SCAN+U+rVV10 single point (16 atoms, 75 k-points, spin-polarised): 27 s on 16 vCPUs (AMD EPYC).", "Together these used 18 vCPU-minutes."]}}